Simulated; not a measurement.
{"formula": "MnVSb2O8", "space_group": "Cmmm", "property": "band gap", "method": {"name": "HSE06, without phonons or spin–orbit coupling, but for the values that name the coupling", "program": "dft", "known_error": "In our tests on 44 magnetic insulators of 3d metals, HSE06 missed the measured gap, mostly an edge of absorption, by 0.7 eV on average, and was usually too wide."}, "notes": ["Whether the gap is direct is judged in the zone of the magnetic cell, which is twice as large as the crystal's primitive cell and folds its bands.", "HSE06 can hold up moments and open a false gap in a compound that is really a metal, as many with one d electron or a mixed valence are.", "That is with the moments along c, and is only an estimate, since a magnet's band edges may be other states in the two methods.", "The remaining notes are on the crystal's structure and ground state.", "r²SCAN+U can choose the wrong magnetic order, or give one to a crystal that really has none."], "structure": {"cell": {"a": 6.448, "b": 6.785, "c": 6.117}, "sites": [["Mn", "2a", 0, 0, 0], ["V", "2d", 0, 0, 0.5], ["Sb", "4l", 0, 0.5, 0.2472], ["O", "4i", 0, 0.3114, 0], ["O", "4j", 0, 0.3073, 0.5], ["O", "8o", 0.1948, 0, 0.2461]], "relaxed_in": "r²SCAN+U (U = 1.7 eV on Mn and 1 eV on V)", "starting_structure": "a calculated one from the Alexandria database"}, "values": {"band_gap_eV": 2.34, "gap_type": "indirect", "least_direct_gap_eV": 2.38, "band_gap_with_spin_orbit_eV": 2.34, "sizes_of_the_largest_moments_within_atomic_spheres_μB": {"Mn": 3.38, "V": 1.54}}, "ground_state": {"method": "r²SCAN+U", "program": "dft", "energy_above_hull_meV_per_atom": 38, "band_gap_eV": 0.83, "band_gap_with_spin_orbit_eV": 0.83, "magnetic_order": "antiferromagnetic"}, "notes_on_the_results": {"notes": ["Spin–orbit coupling doesn't change the gap in r²SCAN+U on this structure, and so is taken not to change HSE06's."]}, "run_times": {"this_property": ["HSE06 single point with band energies (24 atoms, 30 k-points, bands at 7 k-points, spin-polarised): 59 s on 16 vCPUs (AMD EPYC)."]}}